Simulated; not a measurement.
{"formula": "Ti8CoGa2", "space_group": "Immm", "property": "orbital make-up of the electronic states", "method": {"name": "r²SCAN, with Löwdin's projections of the states", "program": "our DFT code", "known_error": "In our tests on 61 crystals, our DFT code and VASP agreed within 0.05 eV on a centre and 1 point on a share nine times in ten, but another choice of orbitals often changes a share by 10 to 60% of itself, and typically moves a centre by 0.1 eV, or by 0.3 for an early metal's d and 0.7 for a metal's p."}, "notes": ["Our DFT code projects the states on free atoms' orbitals, made orthogonal by Löwdin's method, and our own script averages over energy, so counts and shares are approximate.", "A shell's centre is the mean energy of the middle 80% of its filled states, over all its element's atoms, and its marks are the means around their 10% and 90% points. Its count includes its share of the bonds, so a formally empty shell has one too.", "Energies are from the Fermi level, and states are counted down to −12 eV, or −17 for Ti 3d, Ga 4s and Ga 4p. A shell may have gaps between its marks, so its centre is a mean and needn't be a level. Weight in a distant band can pull a mark far out, and the centre too.", "Densities of states are of both spins, and are converged to about 5%, except beside narrow peaks and in dips. Those at the Fermi level are averaged over about 0.1 eV, so beside a steep edge they take in its tail.", "The rest of the states lies in shells that aren't named, such as most elements' outer s, or in no orbital, as between the atoms. Most metals' empty p shells aren't projected on, so their neighbours' counts and shares take in part of that weight.", "The remaining notes are on the crystal's structure and ground state.", "r²SCAN puts the magnetic metals Cr, Fe and Co too low in energy beside many of their compounds, so one that has been made can seem unstable, most of all where that element is among its competing phases.", "r²SCAN can give a metal moments that are too large, or that the real one lacks, and can choose the wrong order."], "structure": {"cell": {"a": 4.525, "b": 6.031, "c": 13.023}, "sites": [["Ti", "4g", 0, 0.2667, 0], ["Ti", "4i", 0, 0, 0.178], ["Ti", "8l", 0, 0.2338, 0.3681], ["Co", "2b", 0, 0.5, 0.5], ["Ga", "4j", 0.5, 0, 0.3123]], "relaxed_in": "r²SCAN", "starting_structure": "a calculated one from the Alexandria database"}, "values": {"filled_shells": {"Ti 3d": {"electrons_per_atom": 2.9, "centre_eV": -1.47, "lower_mark_eV": -3.4, "upper_mark_eV": -0.4}, "Co 3d": {"electrons_per_atom": 7.8, "centre_eV": -2.64, "lower_mark_eV": -3.3, "upper_mark_eV": -1.5}, "Ga 4s": {"electrons_per_atom": 1.2, "centre_eV": -6.97, "lower_mark_eV": -8.0, "upper_mark_eV": -4.2}, "Ga 4p": {"electrons_per_atom": 2.8, "centre_eV": -2.52, "lower_mark_eV": -4.3, "upper_mark_eV": -1.0}}, "states_at_the_fermi_level_per_eV_per_atom": 0.59, "mean_states_per_eV_per_atom_in_ranges_from_the_fermi_level": {"−1.5 to 0 eV": 0.99, "−0.3 to 0 eV": 0.76, "0 to 0.3 eV": 0.87, "0 to 1.5 eV": 1.07}, "shares_at_the_fermi_level_percent": {"Ti 3d": 81, "Co 3d": 6, "Ga 4p": 5, "the rest": 8}, "states_at_the_fermi_level_per_eV_per_atom_of_its_element": {"Ti 3d": 0.66, "Co 3d": 0.38, "Ga 4s": 0.01, "Ga 4p": 0.16}}, "ground_state": {"method": "r²SCAN", "program": "our DFT code", "energy_above_hull_meV_per_atom": 79, "magnetic_order": "antiferromagnetic"}, "notes_on_the_results": {"notes": ["Within 1.5 eV of the Fermi level the density of states, per eV and atom and averaged over about 0.1 eV, is highest (1.44) at −0.70 eV. Within 1.5 eV of the Fermi level it is lowest (0.59) at the Fermi level."]}, "run_times": {"this_property": ["Our DFT code, r²SCAN single point with density of states (22 atoms, 144 k-points, 825-point k-mesh for the density of states, spin-polarised): 2.2 min on 16 vCPUs (AMD EPYC)."]}}